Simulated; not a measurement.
{"formula": "Sc6Mn2Zn", "space_group": "Immm", "property": "Bader charges", "method": {"name": "r²SCAN, with Bader's analysis of the density", "program": "our DFT code", "known_error": "In our tests on over 100 crystals, our DFT code's and VASP's mean charges of an element differed by 0.01 e in the median, and by about 0.3 e at most, in perchlorates, where our DFT code's match a calculation with all the electrons."}, "notes": ["Sites are numbered by element in the order of the structure's list, and are given only where an element's atoms differ by 0.05 e or more.", "A Bader charge is not an oxidation state: in a salt it's usually smaller, and in an alloy it also counts how the atoms share the space.", "Our own script averages the atoms' charges, and gives any maximum of the density on a bond between two like atoms of a non-metal or metalloid to those atoms.", "Electrons between the atoms, as in an electride, count as an atom's unless the density has a maximum there.", "The remaining notes are on the crystal's structure and ground state.", "r²SCAN can give a metal moments that are too large, or that the real one lacks, and can choose the wrong order."], "values": {"mean_charges_e": {"Sc": 1.09, "Mn": -2.1, "Zn": -2.35}, "charges_of_unlike_sites_e": {"Sc1": 1.06, "Sc2": 1.05, "Sc3": 1.17, "Mn1": -1.91, "Mn2": -2.29, "Zn1": -2.12, "Zn2": -2.59}, "mean_basin_volumes_Å3": {"Sc": 15.7, "Mn": 30.0, "Zn": 34.5}}, "structure": {"cell": {"a": 8.852, "b": 9.251, "c": 9.234}, "sites": [["Sc", "8l", 0, 0.2142, 0.1747], ["Sc", "8m", 0.3045, 0, 0.2504], ["Sc", "8n", 0.3229, 0.2706, 0], ["Mn", "4e", 0.1454, 0, 0], ["Mn", "4i", 0, 0, 0.3664], ["Zn", "2b", 0, 0.5, 0.5], ["Zn", "2d", 0.5, 0, 0.5]], "relaxed_in": "r²SCAN", "starting_structure": "a calculated one from the Alexandria database"}, "ground_state": {"method": "r²SCAN", "program": "our DFT code", "energy_above_hull_meV_per_atom": 77, "magnetic_order": "ferromagnetic"}, "run_times": {"this_property": ["Our DFT code, r²SCAN single point with Bader charges (18 atoms, 256 k-points, spin-polarised): 50 s on 16 vCPUs (Intel Xeon)."]}}